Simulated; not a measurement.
{"material": "amorphous Ge₃₉P₁₂Se₂₇S₂₂", "nominal_atomic_percent": {"Ge": 39.0, "P": 12.0, "S": 22.0, "Se": 27.0}, "how_its_cells_were_made": "A learned potential (a NEP) cooled 6 melts of about 100 atoms (starting temperature 1200 K) at 0.7 K/ps, under 0.3 GPa, and another, PET-MAD, annealed them. VASP, in r²SCAN+rVV10 without spin, then relaxed each glass's atoms and volume at 0 K. The melts were cooled under a load, which was chosen to bring six trial glasses near their measured densities. So fast a quench leaves more disorder than a real glass has, and the composition may really crystallise or unmix.", "cell": "Number 6 of 6. One cell's values scatter about the glass's.", "atoms_in_the_cell": {"Ge": 39, "P": 12, "S": 22, "Se": 27}, "structure": {"method": "A learned potential's quench, last relaxed in r²SCAN+rVV10 by our DFT code.", "cubic_cell_side_angstrom": 13.773, "positions_angstrom": {"Ge": [[5.34, 3.27, 2.75], [10.32, 9.08, 0.61], [12.92, 3.09, 7.86], [1.31, 7.87, 3.91], [11.06, 12.36, 11.98], [4.71, 4.95, 9.14], [8.75, 7.64, 6.65], [3.13, 5.66, 1.51], [4.35, 0.12, 2.47], [4.08, 6.82, 5.96], [6.56, 0.92, 5.18], [5.09, 0.45, 0.05], [10.21, 5.46, 8.77], [2.18, 5.1, 9.33], [8.58, 0.4, 6.54], [11.04, 0.65, 3.71], [12.13, 11.61, 6.44], [13.54, 11.78, 9.57], [5.38, 9.2, 11.84], [5.79, 9.85, 8.05], [0.34, 5.07, 1.42], [12.84, 10.27, 2.96], [7.54, 0.93, 13.08], [5.55, 13.23, 8.12], [11.38, 2.13, 12.82], [6.22, 7.69, 4.64], [3.19, 12.52, 10.7], [9.59, 2.03, 10.01], [1.31, 5.21, 6.94], [11.66, 8.76, 8.65], [8.78, 8.86, 10.87], [7.07, 4.93, 11.58], [13.13, 5.77, 11.57], [4.6, 7.26, 10.22], [0.63, 2.25, 4.52], [10.16, 1.85, 1.35], [10.12, 5.24, 0.45], [4.46, 9.1, 1.94], [2.47, 11.31, 0.14]], "P": [[8.55, 3.74, 1.26], [12.93, 12.75, 3.55], [0.54, 0.2, 2.36], [11.09, 4.45, 12.22], [7.27, 3.25, 13.38], [5.21, 2.83, 0.38], [13.7, 13.49, 0.24], [0.12, 9.03, 1.13], [13.54, 7.25, 2.34], [9.39, 4.27, 10.81], [0.44, 4.58, 3.78], [2.03, 5.73, 4.7]], "S": [[6.03, 3.45, 10.14], [0.08, 12.9, 5.37], [4.24, 8.26, 8.16], [5.0, 13.68, 10.24], [8.54, 0.19, 1.08], [6.53, 8.73, 2.66], [7.13, 2.7, 3.96], [3.17, 9.26, 3.75], [12.87, 5.28, 7.02], [5.21, 5.44, 2.67], [11.66, 1.51, 10.61], [6.71, 10.22, 10.09], [1.61, 13.08, 9.27], [4.73, 11.05, 0.88], [13.76, 9.43, 4.88], [4.4, 11.47, 7.41], [11.73, 12.9, 0.53], [12.06, 2.21, 4.95], [13.21, 11.41, 11.68], [11.44, 7.03, 10.16], [12.36, 8.77, 13.49], [3.57, 2.06, 3.39]], "Se": [[9.26, 10.61, 12.9], [13.71, 1.95, 13.34], [11.59, 4.72, 2.17], [11.04, 8.06, 6.44], [10.48, 9.83, 2.85], [3.61, 4.06, 13.33], [8.08, 6.82, 8.75], [7.31, 9.57, 6.17], [2.33, 12.55, 2.64], [8.13, 0.35, 10.87], [3.64, 7.73, 0.22], [0.09, 9.64, 8.47], [5.96, 12.81, 3.86], [10.07, 10.32, 9.32], [4.99, 1.38, 6.91], [7.83, 12.58, 8.08], [2.29, 6.92, 10.84], [9.34, 2.39, 7.65], [2.88, 13.72, 12.86], [8.86, 7.23, 0.28], [1.53, 2.77, 6.94], [3.1, 10.24, 11.24], [12.04, 13.11, 8.36], [10.02, 12.72, 5.33], [8.3, 6.44, 4.69], [5.24, 4.85, 6.84], [0.35, 3.84, 10.25]]}}, "density": {"method": "The volume that VASP's r²SCAN+rVV10 gave after the learned potential's quench.", "known_error": "It was about 4% under the measured density in 32 chalcogenide glasses and films.", "g_per_cm3": 3.84}, "thermal_conductivity": {"method": "Calculated by the harmonic theory of Allen and Feldman, in r²SCAN+rVV10 without spin, by our plane-wave PAW DFT code. That relaxed the cell's atoms again at its volume, to 0.003 eV/Å, and found its force constants by perturbation theory, at 300 eV and Γ. They were interpolated to 4×4×4 wavevectors, with the long-ranged forces of the Born charges. A mode's diffusivity sums its couplings to the others by the heat flux, and we gave that sum's delta function a Gaussian's standard deviation of 0.51 meV, which is four spacings of the lower half of the modes. The modes have Bose–Einstein statistics, and the structure is frozen at every temperature. Anharmonicity, the long free paths of sound waves, any electrons' heat and a film's interfaces are left out.", "known_error": "It usually reads low, and it failed its check on changes. For about 35 chalcogenide glasses and films at room temperature, it gave a median of about 0.75 of the measured value, and 0.6 to 1.15 for eight in ten. Most bulk selenides read about 0.7, as did Ge₂Sb₂Te₅, the best-measured film, while one laboratory's films and two Te-rich glasses mostly read high. It followed the changes among bulk Ge–Ga–Se glasses, but among like tellurides it did worse than assuming none. Other temperatures are unchecked, and many such glasses soften or crystallise below 600 K.", "at_300_k_w_per_m_k": 0.201, "along_x_y_and_z_at_300_k_w_per_m_k": [0.209, 0.187, 0.206], "by_temperature_w_per_m_k": {"100 K": 0.173, "150 K": 0.188, "200 K": 0.195, "250 K": 0.199, "300 K": 0.201, "400 K": 0.203, "500 K": 0.204, "600 K": 0.204}}, "dielectric_response": {"method": "Perturbation theory in r²SCAN+rVV10 by our DFT code, on one shifted k-point, with the ions' part from the harmonic modes at Γ. One soft mode can dominate that part in a cell.", "known_error": "These weren't checked against measurements, and defect levels in a quenched cell's gap can inflate them. In 99 chalcogenide cells the electronic constant was a median 6% above that of a method in VASP, and the static one 9%. In this cell, the program warned that the k-points may be too few for this response.", "electronic_dielectric_constant": 10.4, "static_dielectric_constant": 17.9, "mean_born_charges_e": {"Ge": 2.3, "P": -0.46, "S": -1.85, "Se": -1.61}}, "run_times": ["r²SCAN+rVV10 relaxation, perturbation theory with a field and Allen–Feldman sums in our DFT code (100 atoms): 747 s on 16 vCPUs (AMD EPYC)."]}